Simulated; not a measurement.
{"material": "amorphous SiO₂/largely crystalline HfO₂ with an oxide layer of 50% Nb and 50% Tm, at 10.9×10¹⁴ cations/cm²", "family": "thinner and thicker dipole layers between amorphous silica and largely crystalline hafnia", "design": {"dopant": "Nb", "codopant": "Tm", "share": 50, "cations": 12}, "added_cations_1e14_per_cm2": {"Nb": 5.44, "Tm": 5.44}, "method": "Learned potentials made this structure. NEP89 quenched the two films, and PET-MAD relaxed them, and then, with every mass set to 25 u, melted the middle of the stack at 5000 K, held it at 3200 K for 4.5 ps, cooled it to 1400 K in 9 ps and then to 100 K, and relaxed it. r²SCAN in our DFT code at 500 eV (PAW, Γ point, dipole correction) then relaxed it for up to 12 steps, towards 0.12 eV/Å. Atoms tagged 0 stayed where the potentials put them, and those tagged 2 moved as one body. The undoped stacks' and crystalline oxides' values were calculated beforehand in our DFT code, with the same PAW files. A threshold shift is the vacuum step of a blank, which is the same stack with a layer of HfO₂, less this stack's. The learned potential is poor for open 4f shells, so it melted Lu in place of Tm, and only the DFT relaxation tells the two apart. There Tm is trivalent, with its 4f electrons held in the core, so their levels are left out of the gap. The blank's layer has as many cations as this one. What HSE06 adds to the blank is taken from a blank with eight. No cell was tested for whether bonds still join the silica to the hafnia.", "check_against_measurements": "At this dose the method failed its check. With La, Al and Y, mean shifts from the blank were 0.37 V off, where predicting no shift gives 0.29, though the three came out in the measured order. From the stack with no layer, which wasn't the check's zero, they were 0.20 V off. The measured values were interpolated or scaled from other doses, and the other elements and quantities are unchecked at this one. No measured shift was compared for Nb. No measured shift was compared for Tm.", "limits": "There is no silicon channel, gate metal or fixed charge, and the layer was put at the interface by hand. The potentials have no explicit long-range electrostatics. PET-MAD's energies favour large dipoles more than r²SCAN's do, so it probably exaggerates differences between layers. The slab's free faces can set its gap. The melt's height is fixed by an assumed volume for each oxide, which the added thickness mostly repeats.", "note": "This is one small glass. Its step scatters from glass to glass by 0.6 to 1.2 V, depending on the layer, so only the mean of many is a prediction. A state's shares are as our DFT code divides it among the atoms, and another division would give other shares.", "caution": "Some of these results are doubtful; see the notes after them.", "zero_of_the_shifts": "The blank only adds HfO₂ to HfO₂, which should shift nothing, yet its vacuum step lies 0.41 ± 0.05 V from that of the stack with no layer, for an unknown cause. So the zero of these shifts is unsure by about that much, and those from the blank were mostly more negative than the measured ones. This layer's mean shift is negative from the blank and positive from the stack with no layer, so the calculation doesn't show which way it moves a threshold.", "threshold_shift_of_all_cells_V": {"mean": -0.107, "standard_error": 0.078, "cells": 128, "mean_from_the_stack_with_no_layer": 0.303}, "r2SCAN": {"vacuum_step_hafnia_less_silica_eV": -1.988, "slab_gap_eV": 2.623, "highest_filled_state_shares": {"Si": 0.02, "O": 0.96, "Hf": 0.0, "Tm": 0.02, "Nb": 0.0}, "lowest_empty_state_shares": {"Si": 0.0, "O": 0.33, "Hf": 0.02, "Tm": 0.01, "Nb": 0.63}, "threshold_shift_V": 0.726, "largest_force_left_eV_per_angstrom": 0.094, "dopants": {"Nb": {"effective_coordination_number": 5.04, "oxygen_bond_angstrom": 1.935, "share_of_its_oxygens_on_Si": 0.08, "share_of_its_oxygens_on_Hf": 0.56}, "Tm": {"effective_coordination_number": 5.16, "oxygen_bond_angstrom": 2.193, "share_of_its_oxygens_on_Si": 0.35, "share_of_its_oxygens_on_Hf": 0.45}}, "Si_O_Si_bridges": 43, "oxygens_on_one_Si": 10, "O_O_bonds": 0}, "structure_from_the_learned_potentials": {"cell_angstrom": [10.5, 10.5, 31.0], "elements": "Si Si O O Si O Si O Si Si O O O O O O Si O O Si O O Si O O O O O Si O O O O Si O O Si Si O O Si O Si Si O O Si Si O O O O O O Si O O O O O O O Si O O Si O Si Si O O Si O O O Hf Hf O Hf Hf O Hf Hf O O O O O O Hf O O O O O O O O O Hf Hf O O O Hf Hf O O O Hf O O O O Hf O Hf O O Hf Hf O Hf Hf Hf Hf O O O O O Hf O Hf O O O O O Hf O O O Hf O O Tm O O O Tm O O O O O O O Tm O Nb Tm Nb Nb O O O O O Tm O Nb O O O Tm Nb Nb O O", "tags": "101011110001111000100001101100000001100111100011101010011100011000010001112212221112122122111221222121121112122221211122121121211122221121211122111111111111111111111111111111111111", "positions_angstrom": [[9.597, 5.175, 16.142], [3.743, 7.962, 6.229], [4.013, 5.524, 12.691], [6.683, 7.696, 8.124], [0.328, 5.273, 11.04], [1.378, 8.028, 9.45], [7.163, 10.094, 12.972], [2.7, 5.609, 9.261], [7.82, 4.75, 7.282], [2.595, 2.684, 7.558], [5.491, 1.182, 6.395], [0.492, 9.703, 12.689], [4.01, 7.874, 11.58], [2.535, 7.531, 13.751], [5.779, 9.579, 10.27], [7.615, 5.301, 8.8], [2.109, 6.927, 8.538], [10.08, 1.79, 8.394], [6.186, 6.938, 10.501], [6.416, 6.373, 9.008], [4.412, 10.348, 8.357], [3.906, 3.559, 7.877], [4.159, 0.345, 6.821], [10.026, 1.101, 17.027], [9.722, 9.151, 10.49], [9.396, 4.462, 7.118], [4.73, 3.057, 12.763], [4.412, 1.194, 10.812], [6.806, 7.455, 6.512], [1.114, 6.364, 7.406], [6.284, 1.548, 8.892], [2.072, 2.208, 8.994], [2.573, 7.153, 5.376], [4.028, 4.717, 8.998], [5.128, 5.672, 8.345], [0.483, 3.846, 10.172], [10.25, 7.952, 9.572], [6.64, 1.864, 7.326], [7.368, 5.939, 6.256], [4.797, 9.246, 14.644], [10.031, 10.329, 11.583], [8.926, 6.432, 16.872], [3.036, 6.758, 12.338], [9.496, 8.738, 6.584], [3.752, 9.564, 5.929], [1.523, 3.654, 6.885], [4.658, 1.418, 12.414], [0.546, 2.27, 9.653], [4.562, 4.216, 10.436], [0.493, 5.216, 5.189], [8.625, 4.474, 15.094], [6.892, 3.44, 7.049], [6.738, 9.334, 17.387], [9.544, 8.254, 8.145], [1.056, 6.641, 5.814], [10.056, 6.42, 10.116], [8.347, 7.25, 19.836], [0.147, 1.19, 10.838], [3.296, 7.754, 7.793], [2.926, 1.389, 6.667], [8.011, 1.134, 6.929], [8.89, 7.257, 13.876], [5.046, 4.474, 11.973], [10.473, 7.84, 5.632], [5.292, 7.533, 5.896], [9.605, 1.288, 6.9], [10.063, 10.273, 6.519], [5.244, 0.458, 9.603], [0.107, 3.94, 6.181], [7.954, 8.522, 6.042], [10.096, 2.412, 5.792], [5.577, 8.271, 11.21], [6.523, 8.664, 12.474], [1.666, 10.013, 18.142], [1.919, 3.971, 23.994], [8.639, 0.47, 25.376], [7.194, 2.108, 20.484], [4.638, 7.476, 23.801], [3.392, 0.472, 25.386], [6.053, 2.221, 24.276], [3.922, 10.259, 16.757], [9.638, 7.46, 21.564], [1.717, 4.273, 16.734], [9.89, 3.974, 23.79], [5.575, 5.673, 21.887], [9.889, 0.473, 23.794], [4.688, 2.225, 25.752], [8.526, 9.255, 21.392], [4.638, 0.476, 23.798], [0.806, 5.722, 24.276], [8.255, 3.985, 20.074], [5.968, 7.707, 20.091], [5.805, 1.499, 15.912], [9.887, 7.473, 23.791], [1.918, 7.474, 23.996], [0.63, 5.531, 15.574], [9.936, 2.224, 25.75], [7.496, 9.223, 25.8], [7.496, 5.718, 25.805], [4.635, 0.383, 21.585], [6.053, 9.222, 24.278], [2.138, 5.357, 18.263], [3.413, 4.68, 15.683], [2.246, 2.222, 25.811], [1.634, 5.699, 20.137], [9.706, 0.436, 21.681], [5.793, 9.285, 22.25], [2.247, 9.223, 25.81], [0.474, 9.173, 22.11], [3.391, 7.472, 25.388], [7.168, 0.472, 23.984], [4.638, 3.979, 23.8], [1.918, 0.472, 23.998], [3.402, 9.317, 21.533], [0.806, 2.222, 24.279], [5.851, 2.18, 22.13], [7.562, 9.22, 19.552], [3.085, 6.928, 20.653], [9.938, 9.218, 25.75], [8.642, 7.468, 25.377], [9.558, 4.064, 21.729], [7.495, 2.22, 25.799], [4.558, 3.786, 21.692], [4.668, 7.668, 21.627], [0.805, 9.221, 24.279], [7.032, 5.821, 20.21], [7.168, 3.972, 23.986], [2.868, 4.105, 20.706], [1.58, 2.386, 18.624], [8.666, 0.824, 19.872], [7.165, 7.47, 23.992], [3.391, 3.972, 25.387], [9.937, 5.719, 25.747], [8.641, 3.969, 25.375], [0.504, 7.411, 20.063], [0.743, 0.632, 20.403], [4.688, 5.723, 25.762], [0.62, 2.315, 22.181], [2.245, 5.723, 25.807], [4.964, 5.85, 16.437], [8.375, 5.78, 21.867], [0.495, 5.69, 22.06], [4.69, 9.224, 25.756], [6.051, 5.72, 24.283], [9.972, 4.904, 12.303], [5.782, 3.958, 16.114], [1.746, 9.17, 20.264], [1.526, 9.267, 15.632], [9.616, 9.129, 15.601], [4.41, 2.352, 18.013], [4.166, 2.68, 14.998], [6.551, 4.809, 12.23], [7.256, 9.898, 14.618], [8.56, 2.214, 21.99], [2.441, 2.221, 16.297], [9.293, 9.224, 18.4], [5.962, 5.371, 18.243], [3.61, 7.391, 16.626], [9.718, 2.532, 18.573], [6.141, 0.815, 12.7], [3.203, 8.58, 15.325], [8.255, 5.338, 13.274], [5.93, 3.376, 17.884], [2.882, 1.061, 17.83], [1.679, 6.146, 11.649], [3.323, 2.055, 21.943], [0.372, 3.79, 20.182], [7.425, 2.393, 18.255], [10.15, 4.04, 17.238], [7.919, 7.789, 15.675], [6.129, 6.722, 15.273], [10.431, 9.861, 17.102], [5.711, 3.604, 20.03], [3.662, 1.07, 13.61], [3.25, 0.857, 19.8], [0.263, 8.179, 14.024], [5.848, 10.213, 15.974], [1.857, 2.276, 20.644], [6.122, 0.333, 20.147], [8.554, 0.052, 12.291]]}, "structure_after_r2SCAN": {"cell_angstrom": [10.5, 10.5, 31.0], "elements": "Si Si O O Si O Si O Si Si O O O O O O Si O O Si O O Si O O O O O Si O O O O Si O O Si Si O O Si O Si Si O O Si Si O O O O O O Si O O O O O O O Si O O Si O Si Si O O Si O O O Hf Hf O Hf Hf O Hf Hf O O O O O O Hf O O O O O O O O O Hf Hf O O O Hf Hf O O O Hf O O O O Hf O Hf O O Hf Hf O Hf Hf Hf Hf O O O O O Hf O Hf O O O O O Hf O O O Hf O O Tm O O O Tm O O O O O O O Tm O Nb Tm Nb Nb O O O O O Tm O Nb O O O Tm Nb Nb O O", "tags": "101011110001111000100001101100000001100111100011101010011100011000010001112212221112122122111221222121121112122221211122121121211122221121211122111111111111111111111111111111111111", "positions_angstrom": [[9.298, 5.113, 15.937], [3.743, 7.962, 6.229], [4.184, 5.542, 12.612], [6.683, 7.696, 8.124], [0.489, 5.258, 11.012], [1.378, 8.032, 9.444], [7.246, 10.186, 12.904], [2.694, 5.599, 9.239], [7.82, 4.75, 7.282], [2.595, 2.684, 7.558], [5.491, 1.182, 6.395], [0.479, 9.439, 12.628], [4.108, 7.918, 11.536], [2.633, 7.467, 13.673], [5.875, 9.584, 10.221], [7.615, 5.301, 8.8], [2.109, 6.927, 8.538], [10.08, 1.79, 8.394], [6.266, 6.933, 10.517], [6.416, 6.373, 9.008], [4.412, 10.348, 8.357], [3.906, 3.559, 7.877], [4.159, 0.345, 6.821], [9.884, 0.981, 16.595], [9.669, 9.128, 10.451], [9.396, 4.462, 7.118], [4.63, 3.012, 12.732], [4.398, 1.127, 10.796], [6.806, 7.455, 6.512], [1.114, 6.364, 7.406], [6.284, 1.548, 8.892], [2.072, 2.208, 8.994], [2.573, 7.153, 5.376], [4.028, 4.717, 8.998], [5.128, 5.672, 8.345], [0.494, 3.807, 10.176], [10.252, 7.933, 9.565], [6.64, 1.864, 7.326], [7.368, 5.939, 6.256], [4.919, 9.171, 14.584], [10.097, 10.243, 11.569], [8.469, 6.315, 16.582], [3.182, 6.761, 12.274], [9.496, 8.738, 6.584], [3.752, 9.564, 5.929], [1.523, 3.654, 6.885], [4.686, 1.372, 12.38], [0.564, 2.225, 9.655], [4.47, 4.121, 10.406], [0.493, 5.216, 5.189], [8.471, 4.302, 14.841], [6.892, 3.44, 7.049], [6.638, 9.375, 17.225], [9.544, 8.254, 8.145], [1.056, 6.641, 5.814], [10.114, 6.394, 10.155], [8.2, 7.301, 19.51], [0.243, 1.108, 10.834], [3.296, 7.754, 7.793], [2.926, 1.389, 6.667], [8.011, 1.134, 6.929], [8.729, 7.053, 13.582], [5.056, 4.368, 11.893], [10.473, 7.84, 5.632], [5.292, 7.533, 5.896], [9.605, 1.288, 6.9], [10.063, 10.273, 6.519], [5.266, 0.444, 9.586], [0.107, 3.94, 6.181], [7.954, 8.522, 6.042], [10.096, 2.412, 5.792], [5.676, 8.3, 11.182], [6.615, 8.731, 12.446], [1.541, 9.983, 17.811], [1.761, 3.959, 23.657], [8.48, 0.458, 25.039], [7.006, 2.098, 20.161], [4.479, 7.464, 23.464], [3.234, 0.46, 25.049], [5.894, 2.21, 23.938], [3.842, 10.391, 16.45], [9.469, 7.482, 21.245], [1.448, 4.242, 16.494], [9.731, 3.962, 23.453], [5.397, 5.638, 21.489], [9.73, 0.461, 23.457], [4.53, 2.214, 25.415], [8.37, 9.256, 21.133], [4.479, 0.464, 23.461], [0.647, 5.71, 23.939], [7.9, 4.022, 19.883], [5.791, 7.737, 19.76], [5.832, 1.629, 15.829], [9.728, 7.461, 23.454], [1.76, 7.462, 23.659], [0.327, 5.594, 15.402], [9.778, 2.213, 25.413], [7.338, 9.211, 25.463], [7.337, 5.706, 25.468], [4.472, 0.381, 21.248], [5.894, 9.21, 23.941], [1.965, 5.346, 17.979], [3.142, 4.68, 15.494], [2.087, 2.21, 25.474], [1.44, 5.704, 19.839], [9.548, 0.44, 21.349], [5.613, 9.276, 21.92], [2.088, 9.211, 25.473], [0.341, 9.21, 21.765], [3.232, 7.46, 25.05], [7.009, 0.46, 23.647], [4.48, 3.968, 23.463], [1.759, 0.46, 23.66], [3.249, 9.329, 21.122], [0.647, 2.21, 23.942], [5.706, 2.185, 21.823], [7.438, 9.258, 19.242], [2.895, 6.932, 20.323], [9.779, 9.206, 25.413], [8.483, 7.457, 25.04], [9.328, 4.09, 21.409], [7.336, 2.208, 25.462], [4.384, 3.757, 21.326], [4.494, 7.666, 21.274], [0.646, 9.21, 23.942], [6.876, 5.897, 19.853], [7.01, 3.96, 23.648], [2.641, 4.113, 20.45], [1.409, 2.489, 18.272], [8.443, 0.761, 19.561], [7.006, 7.458, 23.655], [3.232, 3.96, 25.05], [9.778, 5.708, 25.41], [8.482, 3.958, 25.038], [0.321, 7.403, 19.739], [0.493, 0.699, 19.96], [4.529, 5.711, 25.425], [0.49, 2.249, 21.864], [2.086, 5.711, 25.47], [4.642, 5.846, 16.33], [8.213, 5.848, 21.557], [0.323, 5.676, 21.741], [4.531, 9.213, 25.419], [5.892, 5.708, 23.946], [10.299, 4.921, 12.389], [5.583, 4.054, 15.843], [1.555, 9.174, 19.901], [1.454, 9.258, 15.37], [9.558, 8.73, 15.402], [4.12, 2.418, 17.454], [4.012, 2.68, 14.924], [6.607, 4.53, 11.938], [7.317, 10.005, 14.547], [8.421, 2.202, 21.649], [2.096, 2.176, 15.933], [9.258, 9.248, 18.163], [5.765, 5.285, 18.059], [3.43, 7.528, 16.55], [9.596, 2.313, 18.232], [6.225, 0.895, 12.592], [3.19, 8.668, 15.171], [8.331, 5.086, 12.958], [5.779, 3.289, 17.536], [2.633, 1.096, 17.462], [1.84, 6.16, 11.56], [3.161, 2.047, 21.614], [0.123, 3.755, 19.878], [7.332, 2.401, 17.975], [9.896, 4.011, 17.034], [7.629, 7.698, 15.228], [5.755, 6.69, 15.129], [10.324, 9.74, 16.748], [5.336, 3.308, 19.609], [3.755, 0.931, 13.593], [3.036, 0.945, 19.437], [0.238, 7.748, 13.87], [5.828, 10.318, 15.829], [1.685, 2.296, 20.321], [5.931, 0.318, 19.824], [8.65, 0.124, 12.263]]}, "notes_on_the_results": {"known_limit": "Where our DFT code holds a lanthanide's 4f shell in the core, it uses pslibrary's PAW files with an added f projector. That projector was set by agreement with VASP, so a repeat in VASP isn't wholly independent. "}, "run_times": ["melt and quench of 2 cells with the learned potential PET-MAD, 64 runs (180 atoms): 2,581 to 5,042 s each on 4 vCPUs (AMD EPYC, Intel Xeon).", "r²SCAN relaxation in our DFT code, 128 runs (180 atoms): 157 to 736 s each on 16 vCPUs (AMD EPYC, Intel Xeon).", "HSE06 single point in our DFT code, 4 runs (180 atoms): 952 to 1,019 s each on 16 vCPUs (AMD EPYC)."]}